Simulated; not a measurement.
{"formula": "InNbO4", "space_group": "C2/m", "property": "point defect", "of": {"defect": "Ti on Nb's site"}, "method": {"name": "r²SCAN supercell at one k-point, searched from several starting structures in PBEsol, relaxed in VASP, given its energies by single points in our DFT code, corrected for its size, and set against HSE06's band edges", "program": "VASP 6.6.1 for the supercells' structures, with our DFT code for their energies, our DFT code for the band edges and the permittivity, and pydefect 0.10.1 for the correction", "known_error": "Twenty-four acceptors' levels were 0.26 eV from measured ones on average, and mostly too deep; formation energies were 0.5 eV off for Schottky and Frenkel pairs, nearly all in halides, and a like calculation of neutral oxygen vacancies was 0.8 eV off. All those tests but the oxygen vacancies' had VASP's energies for the supercells, and not our DFT code's. The cells weren't relaxed again in our DFT code, which would usually change the energies only slightly. A capture's relaxation and emission peak are more sensitive to that."}, "notes": ["Charges from +1 to −1 were calculated, in a supercell of 72 atoms whose images lie 9.9 Å apart. There, at one mean-value k-point, away from Γ, VASP relaxed eight defect structures with PBEsol, and then, with r²SCAN, the best at each charge that the defect held. A relaxation stops, often at its first step in the second functional, once it is predicted to gain under 4 meV more in the first or 8 meV in the second, and that gain is counted. One that runs out of steps may have up to 50 meV left. The size correction (after Kumagai and Oba) uses a static permittivity of 11 to 32 by axis.", "Where Ti has a partly filled d or f shell, its levels are less sure, since r²SCAN misplaces such a shell.", "This Ti has no valence electron left to give once the defect's charge is −1, so at +1 the further holes are on the host's atoms. Only the nearest neighbours are listed, so longer bonds may be left out. In such a compound of Nb, HSE06's gap may be too wide as well as too narrow, and the levels' depths err with it. The edges' error also passes into the formation energies of charged states, and of those with a shallow or localised carrier.", "The remaining notes are on the crystal's structure and ground state.", "In a wide-gap oxide of Ti, V, Nb, Ta, Mo or W, the gap in r²SCAN is typically 0 to 15% below the measured edge of absorption, by our tests."], "caution": "Some of these results are doubtful; see the notes after them.", "values": {"host_band_gap_eV": 5.05, "stable_charges": [0, -1], "further_charges_may_be_stable": true, "transition_levels": [{"charges": "0/-1", "above_valence_band_eV": 1.16, "below_conduction_band_eV": 3.89}], "formation_energy_with_fermi_level_at_valence_band_top_eV": {"0": 2.11, "-1": 3.27}, "formation_energy_with_fermi_level_in_mid_gap_eV": 0.74, "growth_for_these_energies": {"favours_the_defect": "most", "chemical_potentials_from_elements_at_0_K_eV": {"Ti": -7.78, "Nb": -7.41}, "in_equilibrium_with": ["O₂ gas at 1000 K and 1 bar", "solid In₂O₃ from the Materials Project", "solid TiO₂ from the Materials Project"]}, "unpaired_electrons": {"0": 1, "-1": 0}, "capture_of_a_carrier": {"charge_before": 0, "captures": "electron", "zero_phonon_line_eV": 3.89, "relaxation_energy_eV": 1.28, "mean_phonon_energy_meV": 59, "huang_rhys_factor": 21.8, "classical_barrier_to_nonradiative_capture_eV": 1.34, "emission_peak_if_radiative_eV": 2.62, "emission_width_at_300_K_eV": 0.72}}, "structure": {"cell": {"a": 13.252, "b": 3.89, "c": 6.967, "beta": 107.35}, "sites": [["In", "4i", 0.1942, 0, 0.2986], ["Nb", "4i", 0.0985, 0, 0.7177], ["O", "4i", 0.0502, 0, 0.3695], ["O", "4i", 0.1312, 0, 0.9877], ["O", "4i", 0.2468, 0, 0.6472], ["O", "4i", 0.3731, 0, 0.3051]], "relaxed_in": "r²SCAN", "starting_structure": "a calculated one from the Open Quantum Materials Database"}, "ground_state": {"method": "r²SCAN", "program": "our DFT code", "energy_above_hull_meV_per_atom": 45, "magnetic_order": "none"}, "notes_on_the_results": {"notes": ["Aligned by the mean electrostatic potential, HSE06's valence-band top lies 0.71 eV below r²SCAN's, and its conduction-band bottom 0.40 eV above r²SCAN's, whose gap is 3.94 eV with the supercell's settings. Unless it is said below, a deep level stays put while those edges move, so its depth changes by that edge's shift.", "The formation energies and levels are from single points in our DFT code with r²SCAN, at the same k-point, on the structures that VASP relaxed: the perfect cell's and the defect's at charges of +1, 0 and −1. The elements' energies are our DFT code's too, as the chemical potentials are. The structures, the spins, the orbitals that decide which states count and the relaxation that follows a capture are VASP's. So are r²SCAN's own gap and band edges above, and the energy by which the perfect crystal traps a carrier, which therefore compares only roughly with the energies here.", "At a charge of −1, it has 5 O at 1.75 to 2.15 Å, where Nb had 5 O at 1.80 to 2.16 Å. At a charge of 0, with one unpaired electron and 59% of the atoms' spin on one O, it has 6 O at 1.83 to 2.12 Å, where Nb had 5 O at 1.80 to 2.16 Å. At a charge of +1, it has 5 O at 1.79 to 2.11 Å, where Nb had 5 O at 1.80 to 2.16 Å.", "At a charge of 0 the defect can capture an electron from the conduction-band bottom, which frees 3.89 eV. The atoms then move, by 2.1 amu^½ Å in mass-weighted distance, and give 1.28 eV to phonons, so the emission peaks at 2.62 eV. Of that relaxation, 0.37 eV is the correction for the cell's size, mostly for the ions' polarisation beyond it. The motion and its forces are only those within the cell. By the forces that set off that motion, the phonons' mean energy is 59 meV, and so the Huang–Rhys factor is 22. That makes the band 0.65 eV wide at half its height in the cold, and 0.72 eV at 300 K. The two states' parabolas cross 1.3 eV up, which is the classical barrier to capture without light. Any error in HSE06's gap passes into these energies. Stiff modes rule the phonons' mean energy, so the Huang–Rhys factor is a lower bound. This isn't the light of a transition within Ti's own d or f shells, which wasn't calculated. The electron is taken from its band's edge, though by this method it first traps itself in this crystal, by 0.53 eV, which would lower the zero-phonon line by as much. In our tests in GaN, this method's emission peaks were 0.15 to 0.9 eV too low.", "The energy at a charge of +1 turns on whether one of its orbitals shifts with a band edge from r²SCAN to HSE06, so neither that nor its levels are settled. Whether a charge more positive than 0 is stable isn't known, since that turns on an energy that this method can't give.", "These numbers aren't settled, and are only for information. With the Fermi level at the valence-band top, the formation energy came out at 1.93 eV at a charge of +1. Counted from the valence-band top, the runs put the level (+1/0) at 0.18 eV.", "O₂ is taken as no richer than at 1000 K and 1 bar, and all else is at 0 K. With the Fermi level less than 1.79 eV below the conduction-band bottom its energy is below zero, so it would form until it had pushed the Fermi level back.", "The remaining notes are on the crystal's structure and ground state.", "The crystal lies 45 meV per atom above another structure of this formula, a measured one (COD 1524100) in space group P2/c."]}, "run_times": {"this_property": ["Our DFT code, r²SCAN single point (12 atoms, 72 k-points): 7 s on 4 vCPUs (Intel Xeon).", "Our DFT code, HSE06 single point with band energies (12 atoms, 36 k-points, bands at 5 k-points): 40 s on 16 vCPUs (Intel Xeon).", "Our DFT code, r²SCAN single point with band energies (12 atoms, 135 k-points, bands at 4 k-points): 13 s on 4 vCPUs (Intel Xeon).", "Our DFT code, r²SCAN DFPT Γ-point phonons, permittivity and Born charges with their ground state (12 atoms, 72 k-points, further k-points of its own for the field's response): 22 s on 16 vCPUs (AMD EPYC).", "pydefect, finite-size charge corrections, 10 runs: 2 to 3 s each on 4 vCPUs, summing to 23 s.", "Our DFT code, r²SCAN single point, 4 runs (72 atoms, 1 k-point): from 18 s to 97 s (spin-polarised) on 4 vCPUs (Intel Xeon), summing to 3.3 min.", "Its runs, timed or not, include those on the perfect crystal, and any on an element, but not those behind its hull of competing phases."]}}